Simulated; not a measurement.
{"formula": "Sc3Ru4In", "space_group": "R-3m", "property": "optical response and colour of a metal", "method": {"name": "r²SCAN", "program": "dft", "known_error": "In our tests on 21 metals, its reflectance near 633 nm missed the measured one by 4 percentage points in the median, but by 19 to 28 in copper, TiN and AuAl₂, and in an earlier test by 38 in VN."}, "notes": ["The spectrum is that of independent particles, without local fields or spin–orbit coupling. The free electrons' damping isn't calculated, but taken as 0.1 eV. The transitions between bands are smeared by 0.1 eV, and their lifetimes, which would smooth peaks and dips, are left out.", "A reflectance is a flat surface's at normal incidence, and the colour is that of its mirror reflection in daylight. They and ε are means over polarisations. The film is free-standing and has that mean ε, and the sunlight is AM1.5G. The sphere is far smaller than the wavelength, and a value for a range is a mean over photon energy. The dip is the lowest clear local minimum from 390 to 750 nm, and its place is only rough.", "The lowest plasmon is taken as the first energy at which ε₁ rises through zero with an ε₂ under 2, or under 5 if that zero is sharp. The strongest peak of energy loss can lie far higher. Over 8 eV ε₁ often grazes zero, so the plasmon can be many eV wide, and another zero could have counted. Its energy hasn't been tested against measurement."], "values": {"unscreened_plasma_energy_of_free_electrons_eV": 4.04, "polarisation_of_plasmon_and_onset": "none, as they are those of the mean ε", "lowest_plasmon_eV": 11.72, "interband_onset_eV": null, "reflectance_percent": {"450 nm": 43, "550 nm": 40, "633 nm": 35, "650 nm": 38}, "permittivity_at_633_nm": {"ε1": 1.7, "ε2": 8.2}, "dip_in_reflectance": {"wavelength_nm": 630, "reflectance_percent": 35}, "interband_ε2": {"0.5 eV": 146, "0.75 eV": 76, "1 eV": 39, "1.25 eV": 20, "1.5 eV": 12, "2 eV": 8.7, "3 eV": 15, "5 eV": 13}, "colour_CIELAB": {"L*": 69, "a*": -1, "b*": -4, "C*": 4}, "sunlight_absorbed_by_an_opaque_piece_percent": 39, "daylight_through_a_10_nm_film_percent": 37, "width_of_hyperbolic_range_eV": 0.0, "absorption_of_a_small_sphere_in_water_um2_per_um3": {"400 to 700 nm": 16, "700 to 1350 nm": 6.5}, "mean_interband_ε2_from_800_to_2500_nm": 50}, "structure": {"cell": {"a": 4.524, "c": 22.093}, "sites": [["Sc", "3a", 0, 0, 0], ["Sc", "6c", 0, 0, 0.2486], ["Ru", "6c", 0, 0, 0.1242], ["Ru", "6c", 0, 0, 0.3752], ["In", "3b", 0, 0, 0.5]], "relaxed_in": "r²SCAN", "starting_structure": "a calculated one from the Alexandria database"}, "ground_state": {"method": "r²SCAN", "program": "dft", "energy_above_hull_meV_per_atom": 36, "magnetic_order": "none"}, "notes_on_the_results": {"notes": ["The mean ε₁ first rises through zero at 1.90 eV, but with an ε₂ of 7.7 that is too damped to count as a plasmon. The lowest zero that is sharp, or has little loss, is the plasmon at 11.72 eV.", "Up to 8 eV, the mean ε₂ of the transitions between bands has a local peak of 18 at 4.0 eV. It is already over 1 at 0.3 eV, the lowest energy that is looked at, so no onset is given. A clear window, in which it stays under 1 just above the plasmon, is looked for only where the plasmon lies under 5 eV.", "Between 0.5 and 5 eV, a small sphere of it in water absorbs with its most prominent peak at 1.82 eV, where its cross-section for each volume is 26 μm² per μm³ and ε is −2.4 + 7.4i for the polarisation that absorbs most. By 5 eV that cross-section has risen further, to 41. The sphere's plasmon needs ε₁ near −3.5 and a small ε₂.", "From 4.05 eV to 4.38 eV, ε₁ is negative for one polarisation and positive for another. But to count as hyperbolic it has to be larger in size than ε₂ in both, and no such range is 0.05 eV wide. Within that stretch it comes nearest at 4.12 eV, where ε is −0.74 + 17i across c and 0.71 + 18i along c."]}, "run_times": {"this_property": ["r²SCAN single point with independent-particle optics (8 atoms, 500 k-points, 131 bands, k·p interpolation between the k-points): 75 s on 4 vCPUs (AMD EPYC)."]}}